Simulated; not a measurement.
{"property": "XPS core-level shifts at a defect", "host": "bulk 2H-WSe₂", "formula": "WSe2", "space_group": "P6_3/mmc", "defect": "O on a site of Se next to O on a site of Se", "symbol": "O_Se–O_Se(0)", "charge": 0, "series": ["Core-level shifts of O in bulk 2H-WSe₂", "Core-level shifts of the host's atoms around a guest on a site of Se next to O on a site of Se in bulk 2H-WSe₂"], "method": "Every value is calculated by DFT, and not measured, in the plane-wave PAW program VASP 6.6.1. The cell has 120 sites, on the measured lattice (Schutte et al., Journal of Solid State Chemistry, 1987, doi:10.1016/0022-4596(87)90057-0), with one mean-value k-point, a cutoff of 410 eV and the PAW files O, Se_GW and W_sv. The start is the lowest state of this charge in an earlier search of many sites, shapes and spins, in r²SCAN and HSE06. Its relaxation is in the meta-GGA r²SCAN, as a closed shell. That state's bonds, charges and core levels are used to choose at most three atoms, within 5.5 Å of the defect. On that structure, r²SCAN, the screened hybrid HSE06 and the GGA PBEsol give each one's binding energy as the difference of two total energies (ΔSCF), without and with a whole core hole. Its electron leaves the cell, the valence electrons relax, and the atoms and the other core electrons are held. The hole has no spin, and there is no spin–orbit coupling. Such an energy holds a constant of the PAW file, so only its shift is given, from a reference in the same supercell. Our own code aligns each cell with the perfect one by its far atoms' core levels, and takes out the potential of a charged defect's images, as Kumagai and Oba's point charges (Phys. Rev. B 89, 195205) in the crystal's calculated static permittivity. Bader charges are from critic2, with the smooth valence density summed in the whole density's basins, so they can differ from all-electron ones. The warm-ups start from neutral atoms' density, which in a charged cell draws a harmless warning from VASP's mixer (BRMIX).", "definitions": "A positive shift is to a higher binding energy. It's that between two peaks of one sample, with one Fermi level, in the limit of few defects. A defect that moves the Fermi level also moves all the peaks together, which isn't counted. A charged defect's own potential is counted, with no screening by free carriers or by a nearby defect of the other sign. The initial-state part is from the Kohn–Sham core level in the ground state, and the screening part is the rest, which is negative where the electrons screen the hole better than at the reference. The final state is the one that an SCF with a closed shell reached, and there are no satellites, widths or intensities. Few atoms lie beside a dilute defect, so a shift doesn't show that its peak could be seen. A small v is a vacancy.", "lab_check": "This method missed its lab check, whose mark was a mean miss of 25%. On 36 shifts of a host's atom with one or two known bonds changed, r²SCAN's mean miss was 0.63 eV, or 56% of the measured shifts' mean size (59% in HSE06 and 52% in PBEsol). Of the 34 that were measured at 0.3 eV or more, it gave 33 the right sign and 1 almost no shift, but it gave the smaller shift of Si–H in silicon the wrong sign. All are lines of O, C, Si, Ge or As, so no metal's line was checked, and none was measured at a lone defect in a bulk crystal. They are of the same bond at a surface, at an interface or in a film, where its strain, screening and charge differ. Our shift was too large in 13 of the 14 where our defect was charged (mostly O–H), and too small in 15 of the 22 where it was neutral. On 6 shifts between two forms of a guest, mostly in heavily doped or implanted samples, r²SCAN's mean miss was 2.55 eV (89%), with every sign right. Most of that miss is from two shifts in SiO₂ between forms of opposite charge, which it made about 2.5 times too large.", "known_error": "In our tests in r²SCAN, a cell about twice as large moved 35 shifts at 16 charged defects by a mean 0.02 eV (1.5% of their mean size) and at most 0.08, and 12 shifts at 6 neutral ones by a mean 0.04 eV (6%) and at most 0.15, at a deep defect in silicon. A cutoff of 600 eV with harder PAW files for the light elements moved 20 shifts by a mean 0.01 eV (0.7%). Like atoms' core levels in the perfect cells differ by up to 0.04 eV, and mostly by under 0.01, so a shift of under 0.1 eV means little. Searching 61 defects again, with three times the random moves, found a lower state at 7 of their 183 stable charges (4%).", "lines": [{"line": "O 1s", "atom": "O1", "which": "the defect's own O", "neighbours_in_r²SCAN": "3 W at 2.07 Å and 1 O at 2.35 Å", "Bader_charge_in_r²SCAN_e": -1.08, "against": "the line of O_Se(0) in the same crystal", "shift_eV": {"r²SCAN": -0.03, "HSE06": -0.02, "PBEsol": -0.04}, "agreement_between_methods": "The three methods agree that it's within 0.1 eV of zero. They span 0.02 eV.", "parts_in_r²SCAN_eV": {"initial_state": -0.08, "screening": 0.05}, "alignment_and_images_included_in_r²SCAN_eV": -0.05, "reference_sites_in_r²SCAN": [{"neighbours": "3 W at 2.07 to 2.08 Å", "Bader_charge_e": -1.11}]}, {"line": "W 4f", "atom": "W4", "which": "the W whose bonds the defect changes most, or one of several such, which is on or near a site of its own, 2.1 Å from the nearest part of the defect", "neighbours_in_r²SCAN": "2 O at 2.07 Å and 4 Se at 2.53 to 2.54 Å", "Bader_charge_in_r²SCAN_e": 1.45, "against": "the line of W in the perfect crystal", "shift_eV": {"r²SCAN": 0.55, "HSE06": 0.58, "PBEsol": 0.53}, "agreement_between_methods": "The three methods agree on the sign. They span 0.05 eV, or 9% of their mean size.", "parts_in_r²SCAN_eV": {"initial_state": 0.53, "screening": 0.02}, "alignment_and_images_included_in_r²SCAN_eV": -0.11, "reference_sites_in_r²SCAN": [{"neighbours": "6 Se at 2.52 to 2.53 Å", "Bader_charge_e": 1.1}]}, {"line": "Se 3d", "atom": "Se9", "which": "of the Se at and around the defect, the one with the largest initial-state shift, which is on or near a site of its own, 3.2 Å from the nearest part of the defect", "neighbours_in_r²SCAN": "3 W at 2.52 to 2.55 Å and 1 O at 3.23 Å", "Bader_charge_in_r²SCAN_e": -0.55, "against": "the line of Se in the perfect crystal", "shift_eV": {"r²SCAN": 0.05, "HSE06": 0.05, "PBEsol": 0.04}, "agreement_between_methods": "The three methods agree that it's within 0.1 eV of zero. They span 0.01 eV.", "parts_in_r²SCAN_eV": {"initial_state": 0.04, "screening": 0.01}, "alignment_and_images_included_in_r²SCAN_eV": -0.11, "reference_sites_in_r²SCAN": [{"neighbours": "3 W at 2.52 to 2.53 Å", "Bader_charge_e": -0.55}]}], "structure_in_r²SCAN": {"shape": "One O lies 0.49 Å from a 3-fold site of Se, with 3 W at 2.07 Å and 1 O at 2.35 Å. One O lies 0.49 Å from a 3-fold site of Se, with 3 W at 2.07 Å and 1 O at 2.35 Å. Those two atoms are 2.35 Å apart.", "largest_force_eV_per_Å": 0.02, "triplet_above_the_closed_shell_at_this_structure_and_k_point_eV": 1.36, "nearest_and_most_shifted_atoms": {"columns": "atom, x, y and z (Å from the defect's middle), Bader charge (e), and initial-state shift (eV; O 1s, Se 3d and W 4f) from its own site in the perfect crystal, or for one of the defect's own atoms from its reference", "rows": ["O1 0.000 0.000 1.177 -1.08 -0.08", "O2 0.000 0.000 -1.177 -1.08 -0.08", "W3 -1.477 -0.852 0.000 +1.45 +0.53", "W4 -0.002 1.706 0.000 +1.45 +0.53", "W5 1.477 -0.854 0.000 +1.45 +0.53", "Se6 1.583 2.776 1.661 -0.55 +0.03", "Se7 3.196 -0.016 -1.661 -0.55 +0.03", "Se8 -1.611 -2.761 -1.661 -0.55 +0.03", "Se9 3.197 -0.016 1.661 -0.55 +0.04", "Se10 1.583 2.777 -1.661 -0.55 +0.03", "Se11 -3.197 -0.014 -1.660 -0.55 +0.03", "Se12 -3.197 -0.015 1.661 -0.55 +0.03", "Se13 -1.610 -2.762 1.660 -0.55 +0.02", "Se14 1.618 -2.766 -1.660 -0.55 +0.03", "Se15 -1.588 2.784 1.659 -0.55 +0.03", "Se16 1.618 -2.766 1.660 -0.55 +0.03", "W17 3.253 1.878 0.000 +1.10 +0.06", "W18 0.004 -3.759 -0.001 +1.10 +0.05", "W19 -3.255 1.882 0.001 +1.10 +0.05", "W20 3.270 -3.768 0.001 +1.10 +0.04"]}, "references": {"O_Se(0)": "One O lies 0.66 Å from a 3-fold site of Se, with 3 W at 2.07 to 2.08 Å."}, "primitive_cell_Å": ["3.2820 0.0000 0.0000", "-1.6410 2.8423 0.0000", "0.0000 0.0000 12.9600"], "supercell_matrix": [[0, -4, 0], [1, 0, 1], [-5, -3, 0]], "nearest_image_Å": 13.1}, "run_times": ["r²SCAN relaxation in VASP, with core levels and a triplet's single point, 2 runs (120 atoms): 783 to 1,758 s each on 16 vCPUs (AMD EPYC).", "r²SCAN relaxation of the perfect cell in VASP, with core levels (120 atoms): 370 s on 16 vCPUs (AMD EPYC).", "r²SCAN single point in VASP, and its Bader charges in critic2, 3 runs (120 atoms): 210 to 467 s each on 16 vCPUs (AMD EPYC).", "r²SCAN single points without a core hole and with each, in VASP, from a semilocal warm-up, 4 runs (120 atoms): 306 to 845 s each on 16 vCPUs (AMD EPYC, Intel Xeon).", "HSE06 single point without a core hole, in VASP, from a semilocal warm-up, 3 runs (120 atoms): 1,055 to 1,777 s each on 16 vCPUs (AMD EPYC, Intel Xeon).", "HSE06 single point with a core hole, in VASP, from a semilocal warm-up, 6 runs (120 atoms): 889 to 1,933 s each on 16 vCPUs (AMD EPYC, Intel Xeon).", "PBEsol single points without a core hole and with each, in VASP, from a semilocal warm-up, 4 runs (120 atoms): 198 to 532 s each on 16 vCPUs (AMD EPYC, Intel Xeon).", "PBEsol single point without a core hole, in VASP, from a semilocal warm-up (120 atoms): 175 s on 16 vCPUs (AMD EPYC)."]}